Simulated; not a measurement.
{"formula": "Ba2MgBiAs", "space_group": "Cmc2_1", "property": "band gap under pressure", "method": {"name": "r²SCAN+rVV10, from cells of slightly less and more volume with the shape and atoms relaxed, at 0 K", "program": "dft", "known_error": "In our tests of r²SCAN on nine mostly stiff crystals without moments, the gap's dE/d ln V was on average 1.0 eV from the measured one and its dE/dP 7 meV per GPa, though a soft crystal's error per GPa can be many times that."}, "notes": ["The remaining notes are on the crystal's structure and ground state.", "The ground state's two gaps alone don't show whether spin–orbit coupling has inverted the bands.", "Without spin–orbit coupling, the gap in r²SCAN+rVV10 of a compound of Pb, Bi or Po can be far wider than the real one, as it is in PbTe and Bi₂Te₃.", "With spin–orbit coupling a gap in r²SCAN+rVV10 is usually too narrow, unless the bands are inverted, so it needn't be nearer the real one than the gap without."], "caution": "Some of these results are doubtful; see the notes after them.", "structure": {"cell": {"a": 4.736, "b": 17.723, "c": 8.577}, "sites": [["Ba", "4a", 0, 0.041, 0], ["Ba", "4a", 0, 0.2171, 0.3622], ["Mg", "4a", 0, 0.404, 0.153], ["Bi", "4a", 0, 0.4322, 0.7996], ["As", "4a", 0, 0.1644, 0.726]], "relaxed_in": "r²SCAN+rVV10", "starting_structure": "a calculated one from the Open Quantum Materials Database"}, "values": {"gap_slope_with_pressure_meV_per_GPa": 55.4, "gap_slope_with_log_volume_eV": -1.91, "least_direct_gap_slope_with_log_volume_eV": -1.91, "hydrostatic_bulk_modulus_GPa": 34.4}, "ground_state": {"method": "r²SCAN+rVV10", "program": "dft", "energy_above_hull_meV_per_atom": 23, "band_gap_eV": 0.62, "band_gap_with_spin_orbit_eV": 0.42, "magnetic_order": "none"}, "notes_on_the_results": {"notes": ["With 2% less and more volume (steps of 0.02 in ln V), and the shape and atoms relaxed, the pressure changes by +0.72 and −0.66 GPa, which is a bulk modulus of 34.4 GPa. Each 1% of volume changes a by 0.25%, b by 0.41% and c by 0.34%.", "The r²SCAN+rVV10 gap changes by +36 meV when squeezed and by −40 meV when stretched, so dE/d ln V is −1.91 eV and dE/dP is 55.4 meV per GPa.", "The gap stays direct, so the least direct gap has nearly the same slope.", "Spin–orbit coupling may invert the bands, and these values, which leave it out, could then be far off."]}, "run_times": {"this_property": ["r²SCAN+rVV10 relaxation in a fixed cell, 6 runs (10 atoms, 144 k-points): from 13 s (1 step) to 45 s (4 steps) on 16 vCPUs (AMD EPYC), summing to 2.6 min.", "r²SCAN+rVV10 single point with band energies, 3 runs (10 atoms, 80 k-points, bands at 17 k-points): 27 to 28 s each on 4 vCPUs (AMD EPYC), summing to 83 s.", "Together these used 47 vCPU-minutes."]}}